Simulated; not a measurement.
{"formula": "TiCoNi2", "space_group": "I4/mmm", "property": "orbital make-up of the electronic states", "method": {"name": "r²SCAN, with Löwdin's projections of the states", "program": "our DFT code", "known_error": "In our tests on 61 crystals, our DFT code and VASP agreed within 0.05 eV on a centre and 1 point on a share nine times in ten, but another choice of orbitals often changes a share by 10 to 60% of itself, and typically moves a centre by 0.1 eV, or by 0.3 for an early metal's d and 0.7 for a metal's p."}, "notes": ["Our DFT code projects the states on free atoms' orbitals, made orthogonal by Löwdin's method, and our own script averages over energy, so counts and shares are approximate.", "A shell's centre is the mean energy of the middle 80% of its filled states, over all its element's atoms, and its marks are the means around their 10% and 90% points. Its count includes its share of the bonds, so a formally empty shell has one too.", "Energies are from the Fermi level, and states are counted down to −12 eV, or −17 for Ti 3d. A shell may have gaps between its marks, so its centre is a mean and needn't be a level. Weight in a distant band can pull a mark far out, and the centre too.", "Densities of states are of both spins, and are converged to about 5%, except beside narrow peaks and in dips. Those at the Fermi level are averaged over about 0.1 eV, so beside a steep edge they take in its tail.", "The rest of the states lies in shells that aren't named, such as most elements' outer s, or in no orbital, as between the atoms. Most metals' empty p shells aren't projected on, so their neighbours' counts and shares take in part of that weight.", "The remaining notes are on the crystal's structure and ground state.", "r²SCAN puts the magnetic metals Cr, Fe and Co too low in energy beside many of their compounds, so one that has been made can seem unstable, most of all where that element is among its competing phases.", "r²SCAN can give a metal moments that are too large, or that the real one lacks, and can choose the wrong order."], "caution": "The crystal's structure or ground state is in some doubt; see the notes after the results.", "values": {"filled_shells": {"Ti 3d": {"electrons_per_atom": 3.0, "centre_eV": -2.51, "lower_mark_eV": -4.6, "upper_mark_eV": -0.6}, "Co 3d": {"electrons_per_atom": 7.8, "centre_eV": -2.45, "lower_mark_eV": -4.2, "upper_mark_eV": -0.7}, "Ni 3d": {"electrons_per_atom": 8.8, "centre_eV": -2.25, "lower_mark_eV": -3.9, "upper_mark_eV": -1.0}}, "states_at_the_fermi_level_per_eV_per_atom": 0.36, "mean_states_per_eV_per_atom_in_ranges_from_the_fermi_level": {"−1.5 to 0 eV": 1.41, "−0.3 to 0 eV": 0.55, "0 to 0.3 eV": 0.33, "0 to 1.5 eV": 0.73}, "shares_at_the_fermi_level_percent": {"Ni 3d": 32, "Ti 3d": 26, "Co 3d": 24, "the rest": 18}, "states_at_the_fermi_level_per_eV_per_atom_of_its_element": {"Ti 3d": 0.38, "Co 3d": 0.35, "Ni 3d": 0.24}}, "structure": {"cell": {"a": 3.543, "c": 7.376}, "sites": [["Ti", "2a", 0, 0, 0], ["Co", "2b", 0, 0, 0.5], ["Ni", "4d", 0, 0.5, 0.25]], "relaxed_in": "r²SCAN", "starting_structure": "a calculated one from the Alexandria database"}, "ground_state": {"method": "r²SCAN", "program": "our DFT code", "energy_above_hull_meV_per_atom": 57, "magnetic_order": "ferromagnetic"}, "notes_on_the_results": {"notes": ["Within 1.5 eV of the Fermi level the density of states, per eV and atom and averaged over about 0.1 eV, is highest (2.75) at the lower end of that range. Within 1.5 eV of the Fermi level it is lowest (0.33) at +0.15 eV.", "The remaining notes are on the crystal's structure and ground state.", "Another structure of this formula, one from the Materials Project in space group Amm2, lies 25 meV per atom below the crystal."]}, "run_times": {"this_property": ["Our DFT code, r²SCAN single point with density of states (4 atoms, 11×11×11 k-mesh, 21×21×21 k-mesh for the density of states, spin-polarised): 23 s on 16 vCPUs (Intel Xeon)."]}}